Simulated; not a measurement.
{"formula": "SrIrCuSi2", "space_group": "I-4m2", "property": "Bader charges", "method": {"name": "r²SCAN, with Bader's analysis of the density", "program": "our DFT code", "known_error": "In our tests on over 100 crystals, our DFT code's and VASP's mean charges of an element differed by 0.01 e in the median, and by about 0.3 e at most, in perchlorates, where our DFT code's match a calculation with all the electrons."}, "notes": ["A Bader charge is not an oxidation state: in a salt it's usually smaller, and in an alloy it also counts how the atoms share the space.", "Our own script averages the atoms' charges, and gives any maximum of the density on a bond between two like atoms of a non-metal or metalloid to those atoms.", "Electrons between the atoms, as in an electride, count as an atom's unless the density has a maximum there.", "The values leave out spin–orbit coupling."], "values": {"mean_charges_e": {"Sr": 1.37, "Ir": -1.71, "Cu": -0.11, "Si": 0.23}, "mean_basin_volumes_Å3": {"Sr": 16.9, "Ir": 24.5, "Cu": 14.0, "Si": 16.4}}, "structure": {"cell": {"a": 4.133, "c": 10.33}, "sites": [["Sr", "2a", 0, 0, 0], ["Ir", "2c", 0, 0.5, 0.25], ["Cu", "2d", 0, 0.5, 0.75], ["Si", "4e", 0, 0, 0.3689]], "relaxed_in": "r²SCAN", "starting_structure": "a calculated one from the Alexandria database"}, "ground_state": {"method": "r²SCAN", "program": "our DFT code", "energy_above_hull_meV_per_atom": 93, "magnetic_order": "none"}, "run_times": {"this_property": ["Our DFT code, r²SCAN single point with Bader charges (5 atoms, 972 k-points): 38 s on 4 vCPUs (Intel Xeon)."]}}